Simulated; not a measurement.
{"series": "The ions of ZrCpₙMe, in the gas", "what_changes": "the number of Cp ligands, n", "about": "These values are gathered from the members' own records, and the series may have further members that aren't given here. A pair of members is compared in the methods that have both. The methods disagree on it if two put it in opposite orders, each by more than any stated margin, and it's otherwise too close to tell if one is within that margin. Signs are counted likewise. A percentage is null where the mean size is within the margin. Agreement between methods doesn't show that they're right.", "quantities": [{"quantity": "the vertical ionisation energy, in eV", "methods_and_checks": ["Single points in PySCF, in a triple-zeta basis with diffuse functions (quadruple zeta for CCSD(T)), on ωB97X-D3(BJ) structures, with a shared spin–orbit shift and, unless the value is vertical, zero-point energy. A member may never have been made. The check that follows covers only the members that are marked as within it. On 24 measured vertical ionisation energies of transition metals' compounds (d⁰ and d¹⁰ halides and oxides, metallocenes and two carbonyls), ωB97M-V is off by a mean of 0.22 eV (2.3%), which passes the limit of 5% that was set beforehand, as do its trends."], "members": [{"member": "ZrMe", "note": "The methods disagree on the spin of ZrMe: the quartet is lower in PBE0-D3(BJ) and r²SCAN-D4, by up to 0.15 eV. The relaxed ZrMe is taken as the doublet in every method. In the reference determinant of CCSD(T), ZrMe is a mixture of spins (⟨S²⟩ is 1.03, against 0.75 for a pure doublet), which makes CCSD(T) and B2GP-PLYP-D3(BJ) less sure.", "ωB97M-V": 6.22, "PBE0-D3(BJ)": 6.1, "r²SCAN-D4": 6.16, "B2GP-PLYP-D3(BJ)": 6.1, "CCSD(T)": 6.29}, {"member": "ZrCpMe", "ωB97M-V": 5.8, "PBE0-D3(BJ)": 5.92, "r²SCAN-D4": 6.02, "B2GP-PLYP-D3(BJ)": 5.93, "CCSD(T)": 6.03}, {"member": "ZrCp2Me", "ωB97M-V": 5.73, "PBE0-D3(BJ)": 5.72, "r²SCAN-D4": 5.77, "B2GP-PLYP-D3(BJ)": 5.68}], "agreement": {"margin": 0.05, "all methods": {"on_each_member's_sign": {"agree": 3, "disagree": 0}, "on_each_pair's_order": {"agree": 3, "disagree": 0}}, "PBE0-D3(BJ) against ωB97M-V": {"on_each_member's_sign": {"agree": 3, "disagree": 0}, "on_each_pair's_order": {"agree": 3, "disagree": 0}, "mean_difference": -0.00333, "mean_absolute_difference_as_percent_of_the_mean_size": 1.4, "mean_absolute_difference_in_changes_between_members_as_percent_of_their_mean_size": 49.0}, "r²SCAN-D4 against ωB97M-V": {"on_each_member's_sign": {"agree": 3, "disagree": 0}, "on_each_pair's_order": {"agree": 3, "disagree": 0}, "mean_difference": 0.0667, "mean_absolute_difference_as_percent_of_the_mean_size": 1.8, "mean_absolute_difference_in_changes_between_members_as_percent_of_their_mean_size": 57.1}, "B2GP-PLYP-D3(BJ) against ωB97M-V": {"on_each_member's_sign": {"agree": 3, "disagree": 0}, "on_each_pair's_order": {"agree": 3, "disagree": 0}, "mean_difference": -0.0133, "mean_absolute_difference_as_percent_of_the_mean_size": 1.7, "mean_absolute_difference_in_changes_between_members_as_percent_of_their_mean_size": 51.0}, "CCSD(T) against ωB97M-V": {"on_each_member's_sign": {"agree": 2, "disagree": 0}, "on_each_pair's_order": {"agree": 1, "disagree": 0}, "mean_difference": 0.15, "mean_absolute_difference_as_percent_of_the_mean_size": 2.5, "mean_absolute_difference_in_changes_between_members_as_percent_of_their_mean_size": 38.1}}}, {"quantity": "the adiabatic ionisation energy, in eV", "methods_and_checks": ["Single points in PySCF, in a triple-zeta basis with diffuse functions (quadruple zeta for CCSD(T)), on ωB97X-D3(BJ) structures, with a shared spin–orbit shift and, unless the value is vertical, zero-point energy. A member may never have been made. Each ion has the lowest form that any start reached. Other isomers weren't searched for, and may lie lower. The check that follows covers only the members that are marked as within it. On 23 measured adiabatic ionisation energies of transition metals' compounds (small oxides, carbonyls, Cp compounds and three monofluorides), ωB97M-V is off by a mean of 0.22 eV (2.9%), which passes the limit of 5% that was set beforehand, as do its trends."], "members": [{"member": "ZrMe", "note": "The methods disagree on the spin of ZrMe: the quartet is lower in PBE0-D3(BJ) and r²SCAN-D4, by up to 0.15 eV. The relaxed ZrMe is taken as the doublet in every method. In the reference determinant of CCSD(T), ZrMe is a mixture of spins (⟨S²⟩ is 1.03, against 0.75 for a pure doublet), which makes CCSD(T) and B2GP-PLYP-D3(BJ) less sure.", "ωB97M-V": 6.2, "PBE0-D3(BJ)": 6.08, "r²SCAN-D4": 6.14, "B2GP-PLYP-D3(BJ)": 6.08, "CCSD(T)": 6.28}, {"member": "ZrCpMe", "ωB97M-V": 5.72, "PBE0-D3(BJ)": 5.74, "r²SCAN-D4": 5.77, "B2GP-PLYP-D3(BJ)": 5.76, "CCSD(T)": 5.83}, {"member": "ZrCp2Me", "ωB97M-V": 5.71, "PBE0-D3(BJ)": 5.69, "r²SCAN-D4": 5.75, "B2GP-PLYP-D3(BJ)": 5.65}], "agreement": {"margin": 0.05, "all methods": {"on_each_member's_sign": {"agree": 3, "disagree": 0}, "on_each_pair's_order": {"agree": 2, "disagree": 0, "too_close_to_tell": 1}}, "PBE0-D3(BJ) against ωB97M-V": {"on_each_member's_sign": {"agree": 3, "disagree": 0}, "on_each_pair's_order": {"agree": 2, "disagree": 0, "too_close_to_tell": 1}, "mean_difference": -0.04, "mean_absolute_difference_as_percent_of_the_mean_size": 0.9, "mean_absolute_difference_in_changes_between_members_as_percent_of_their_mean_size": 28.6}, "r²SCAN-D4 against ωB97M-V": {"on_each_member's_sign": {"agree": 3, "disagree": 0}, "on_each_pair's_order": {"agree": 2, "disagree": 0, "too_close_to_tell": 1}, "mean_difference": 0.01, "mean_absolute_difference_as_percent_of_the_mean_size": 0.9, "mean_absolute_difference_in_changes_between_members_as_percent_of_their_mean_size": 22.4}, "B2GP-PLYP-D3(BJ) against ωB97M-V": {"on_each_member's_sign": {"agree": 3, "disagree": 0}, "on_each_pair's_order": {"agree": 2, "disagree": 0, "too_close_to_tell": 1}, "mean_difference": -0.0467, "mean_absolute_difference_as_percent_of_the_mean_size": 1.2, "mean_absolute_difference_in_changes_between_members_as_percent_of_their_mean_size": 32.7}, "CCSD(T) against ωB97M-V": {"on_each_member's_sign": {"agree": 2, "disagree": 0}, "on_each_pair's_order": {"agree": 1, "disagree": 0}, "mean_difference": 0.095, "mean_absolute_difference_as_percent_of_the_mean_size": 1.6, "mean_absolute_difference_in_changes_between_members_as_percent_of_their_mean_size": 6.3}}}, {"quantity": "the adiabatic electron affinity, in eV", "methods_and_checks": ["Single points in PySCF, in a triple-zeta basis with diffuse functions (quadruple zeta for CCSD(T)), on ωB97X-D3(BJ) structures, with a shared spin–orbit shift and, unless the value is vertical, zero-point energy. A member may never have been made. Each ion has the lowest form that any start reached. Other isomers weren't searched for, and may lie lower. The check that follows covers only the members that are marked as within it. On 36 measured adiabatic electron affinities of transition metals' compounds (mostly oxides and carbonyls, with only two halides), ωB97M-V is off by a mean of 0.20 eV (9.8%), which passes the limit of 12% that was set beforehand, as do its trends."], "members": [{"member": "ZrMe", "note": "The methods disagree on the spin of ZrMe: the quartet is lower in PBE0-D3(BJ) and r²SCAN-D4, by up to 0.15 eV. The relaxed ZrMe is taken as the doublet in every method. In the reference determinant of CCSD(T), ZrMe is a mixture of spins (⟨S²⟩ is 1.03, against 0.75 for a pure doublet), which makes CCSD(T) and B2GP-PLYP-D3(BJ) less sure. Its own record has more doubts.", "ωB97M-V": 0.62, "PBE0-D3(BJ)": 0.7, "r²SCAN-D4": 0.69, "B2GP-PLYP-D3(BJ)": 0.6, "CCSD(T)": 0.69}, {"member": "ZrCpMe", "note": "The methods disagree on the spin of ZrCpMe⁻: the doublet is lower in ωB97M-V, by up to 0.14 eV. The relaxed ZrCpMe⁻ is taken as the quartet in every method.", "ωB97M-V": 0.38, "PBE0-D3(BJ)": 0.54, "r²SCAN-D4": 0.59, "B2GP-PLYP-D3(BJ)": 0.41, "CCSD(T)": 0.5}, {"member": "ZrCp2Me", "note": "The methods disagree on the spin of ZrCp2Me⁻: the triplet is lower in PBE0-D3(BJ) and r²SCAN-D4, by up to 0.10 eV. The relaxed ZrCp2Me⁻ is taken as the singlet in every method.", "ωB97M-V": 0.17, "PBE0-D3(BJ)": 0.15, "r²SCAN-D4": 0.19, "B2GP-PLYP-D3(BJ)": 0.27}], "agreement": {"margin": 0.05, "all methods": {"on_each_member's_sign": {"agree": 3, "disagree": 0}, "on_each_pair's_order": {"agree": 3, "disagree": 0}}, "PBE0-D3(BJ) against ωB97M-V": {"on_each_member's_sign": {"agree": 3, "disagree": 0}, "on_each_pair's_order": {"agree": 3, "disagree": 0}, "mean_difference": 0.0733, "mean_absolute_difference_as_percent_of_the_mean_size": 22.2, "mean_absolute_difference_in_changes_between_members_as_percent_of_their_mean_size": 40.0}, "r²SCAN-D4 against ωB97M-V": {"on_each_member's_sign": {"agree": 3, "disagree": 0}, "on_each_pair's_order": {"agree": 3, "disagree": 0}, "mean_difference": 0.1, "mean_absolute_difference_as_percent_of_the_mean_size": 25.6, "mean_absolute_difference_in_changes_between_members_as_percent_of_their_mean_size": 42.2}, "B2GP-PLYP-D3(BJ) against ωB97M-V": {"on_each_member's_sign": {"agree": 3, "disagree": 0}, "on_each_pair's_order": {"agree": 3, "disagree": 0}, "mean_difference": 0.0367, "mean_absolute_difference_as_percent_of_the_mean_size": 12.8, "mean_absolute_difference_in_changes_between_members_as_percent_of_their_mean_size": 26.7}, "CCSD(T) against ωB97M-V": {"on_each_member's_sign": {"agree": 2, "disagree": 0}, "on_each_pair's_order": {"agree": 1, "disagree": 0}, "mean_difference": 0.095, "mean_absolute_difference_as_percent_of_the_mean_size": 19.0, "mean_absolute_difference_in_changes_between_members_as_percent_of_their_mean_size": 20.8}}}, {"quantity": "the peak of the total cross section for ionisation by electrons, in Å²", "methods_and_checks": ["The binary-encounter-Bethe (BEB) model, on PySCF's Hartree–Fock orbitals with its threshold moved to DFT's ionisation energy, or on G₀W₀'s levels from ωB97X-D3(BJ). Both have core potentials beyond Ne. On 1 measured peak cross section of a transition metal's compound, BEB on Hartree–Fock's levels is off by 0.30 Å² (2.0%), but that is too few to judge."], "members": [{"member": "ZrMe", "note": "The methods disagree on the spin of ZrMe: the quartet is lower in PBE0-D3(BJ) and r²SCAN-D4, by up to 0.15 eV. The relaxed ZrMe is taken as the doublet in every method. In the reference determinant of CCSD(T), ZrMe is a mixture of spins (⟨S²⟩ is 1.03, against 0.75 for a pure doublet), which makes CCSD(T) and B2GP-PLYP-D3(BJ) less sure.", "BEB on Hartree–Fock's levels": 9.65, "BEB on G₀W₀'s levels": 11.0}, {"member": "ZrCpMe", "BEB on Hartree–Fock's levels": 19.7, "BEB on G₀W₀'s levels": 22.3}, {"member": "ZrCp2Me", "BEB on Hartree–Fock's levels": 29.8, "BEB on G₀W₀'s levels": 33.9}], "agreement": {"BEB on G₀W₀'s levels against BEB on Hartree–Fock's levels": {"on_each_member's_sign": {"agree": 3, "disagree": 0}, "on_each_pair's_order": {"agree": 3, "disagree": 0}, "mean_difference": 2.68, "mean_absolute_difference_as_percent_of_the_mean_size": 13.6, "mean_absolute_difference_in_changes_between_members_as_percent_of_their_mean_size": 13.6}}}, {"quantity": "the mean static electronic polarisability, in Å³", "methods_and_checks": ["ωB97M-V without its VV10 term, in PySCF, with all electrons in x2c-TZVPPall and diffuse functions. The polarisability is the electronic part alone, from the dipole in small static fields. The check that follows covers only the members that are marked as within it. On 16 measured polarisabilities (of hydrides, halides, three metallocenes and OsO4), ωB97M-V is off by a mean of 0.31 Å³ (3.6%), which passes the limit of 6% that was set beforehand, as do its trends."], "members": [{"member": "ZrMe", "note": "It has no value, since the dipole didn't change linearly with the field. The methods disagree on the spin of ZrMe: the quartet is lower in PBE0-D3(BJ) and r²SCAN-D4, by up to 0.15 eV. The relaxed ZrMe is taken as the doublet in every method. In the reference determinant of CCSD(T), ZrMe is a mixture of spins (⟨S²⟩ is 1.03, against 0.75 for a pure doublet), which makes CCSD(T) and B2GP-PLYP-D3(BJ) less sure."}, {"member": "ZrCpMe", "ωB97M-V": 19.9}, {"member": "ZrCp2Me", "ωB97M-V": 23.3}]}]}